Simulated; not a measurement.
{"formula": "CsPaIrO6", "space_group": "Imma", "property": "magnetic ground state among collinear orders", "method": {"name": "r²SCAN", "program": "dft", "known_error": "On insulators without a U in our tests, it told rightly whether a magnet has a net moment or is an antiferromagnet in 124 of 135, missed measured ordered moments by 0.4 μB on average, and gave an order to 9 of 22 that really have none. Its competing phases and elements may have used any of our builds. Put on one zero, their energies agreed within 0.13 meV per atom in nine of ten, but about one magnetic run in fifty ended in another state."}, "notes": ["The moments are spins alone, and a site's is that within a sphere whose radius is about 0.4 of its atom's shortest bond. That holds only a third to three quarters of a 4d or 5d ion's spin.", "A label such as O3 counts that element's sites, in the structure's order.", "The values with spin–orbit coupling rest on a further run, with no atom moved and the spins started along c. All the others leave it out.", "Few compounds of Pa have been made, so a missing competing phase is likelier than usual.", "The ground state's two gaps alone don't show whether spin–orbit coupling has inverted the bands.", "With spin–orbit coupling a gap in r²SCAN is usually too narrow, unless the bands are inverted, so it needn't be nearer the real one than the gap without.", "The magnetic orders were compared without spin–orbit coupling, which is strong on Ir, and can change which is lowest."], "caution": "Some of these results are doubtful; see the notes after them.", "structure": {"cell": {"a": 7.328, "b": 7.936, "c": 10.821}, "sites": [["Cs", "4e", 0, 0.25, 0.6111], ["Pa", "4a", 0, 0, 0], ["Ir", "4c", 0.25, 0.25, 0.25], ["O", "4e", 0, 0.25, 0.2947], ["O", "4e", 0, 0.25, 0.9227], ["O", "16j", 0.2108, 0.0792, 0.1281]], "relaxed_in": "r²SCAN", "starting_structure": "a calculated one from the Alexandria database"}, "values": {"magnetic_order": "antiferromagnetic", "kind_of_order_is_decided_in_this_method": true, "net_moment_μB_per_formula_unit": 0.0, "site_moments_μB": {"Ir": [0.95, -0.95], "O3": [0.16, -0.16]}, "with_spin_orbit": {"sizes_of_spin_moments_μB": {"Ir": 0.87, "O": {"from": 0.0, "to": 0.14}}, "net_spin_moment_μB_per_formula_unit": 0.08}, "without_it_on_the_same_k_points": {"sizes_of_spin_moments_μB": {"Ir": 0.95, "O": {"from": 0.0, "to": 0.16}}, "net_spin_moment_μB_per_formula_unit": 0.0}, "list_of_orders": [{"order": "the ground state's order (spins opposed in all of the Ir–Ir pairs at 3.66 Å and all at 6.74 Å)", "energy_meV_per_magnetic_atom": -98}, {"order": "spins opposed in all of the Ir–Ir pairs at 3.66 Å and half at 6.74 Å", "energy_meV_per_magnetic_atom": -94}, {"order": "spins opposed in all of the Ir–Ir pairs at 3.66 Å and none at 6.74 Å", "energy_meV_per_magnetic_atom": -84}, {"order": "spins opposed in half of the Ir–Ir pairs at 3.66 Å and half at 6.74 Å", "energy_meV_per_magnetic_atom": -59}, {"order": "parallel spins", "energy_meV_per_magnetic_atom": 0}]}, "ground_state": {"method": "r²SCAN", "program": "dft", "energy_above_hull_meV_per_atom": 29}, "notes_on_the_results": {"notes": ["By their coarse meshes of k-points, the list's energies can be several meV off.", "Spins are opposed in all of the Ir–Ir pairs at 3.66 Å. The spins form alternating (101) layers, 3.0 Å apart. The pairs that O bridges at over 140° are Ir–O–Ir at 3.66 Å (150°), all opposed.", "This is the lowest state found from eight collinear starts. The list's distances and energies, per Ir, are from rougher runs with fewer k-points, on the structure relaxed from parallel spins. With the two compared states relaxed and with the full k-points, this state lies 105 meV per Ir below parallel spins. The list leaves out further states, from −1.0 up. In the list, the state at 0 is a metal.", "Without a U, the gap in r²SCAN of a compound with moments on an open d shell can be several times too narrow."]}}